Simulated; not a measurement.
{"formula": "Hf2Fe2Co5", "space_group": "Fmmm", "property": "magnetocrystalline anisotropy and orbital moments", "method": {"name": "r²SCAN with spin–orbit coupling, in the projected form, by second variation, summed by tetrahedra, without the spins' canting", "program": "dft", "known_error": "On 20 ferromagnetic metals in our tests, given their measured structures and orders, it had the measured easy direction for 16 and the anisotropy constant within a factor of two for 10, but another order can reverse its sign. r²SCAN has no unique form for spins that can tilt. On 60 random magnets with small cells, in the DFT code but with smearing, older PAW data and coarser k-meshes, the spin–orbit part in its multicollinear form, which we trust less, differed from the projected form's by a median of 21%, and had the other sign for 6."}, "notes": ["The anisotropy field is 2K/M, the magnetic hardness is √(K/μ₀M²), and the bound on the energy product is for a coercivity as large as that field.", "With so heavy an element, second variation can be a third off a self-consistent result.", "The anisotropy is for 0 K, and includes the dipolar energy. We haven't tested the orbital moments against measurements.", "An element's sites are numbered as they come in the structure.", "The remaining notes are on the crystal's structure and ground state.", "r²SCAN puts the magnetic metals Cr, Fe and Co too low in energy beside many of their compounds, so one that has been made can seem unstable, most of all where that element is among its competing phases.", "r²SCAN can give a metal moments that are too large, or that the real one lacks, and can choose the wrong order."], "values": {"anisotropy_constant_MJ_per_m3": 4.06, "anisotropy_energy_meV_per_magnetic_atom": 0.43, "easy_axis": "c", "hard_axis": "b", "direction_is_clear_of_the_k_point_error": true, "anisotropy_field_T": 9.0, "magnetic_hardness_parameter": 2.0, "bound_on_the_energy_product_kJ_per_m3": 254, "spin_magnetisation_T": 1.13, "orbital_moments_μB": {"spins along c": {"Hf": -0.026, "Fe": 0.062, "Co1": 0.088, "Co2": 0.108}, "spins along a": {"Hf": -0.038, "Fe": 0.066, "Co1": 0.09, "Co2": 0.084}}}, "structure": {"cell": {"a": 4.612, "b": 8.494, "c": 12.046}, "sites": [["Hf", "8i", 0, 0, 0.3627], ["Fe", "8e", 0.25, 0.25, 0], ["Co", "4a", 0, 0, 0], ["Co", "16m", 0, 0.168, 0.173]], "relaxed_in": "r²SCAN", "starting_structure": "a calculated one, made by putting other elements into a structure from the Materials Project or the Crystallography Open Database and relaxing it with the learned potential PET-OMat"}, "ground_state": {"method": "r²SCAN", "program": "dft", "energy_above_hull_meV_per_atom": 93, "magnetic_order": "ferromagnetic"}, "notes_on_the_results": {"notes": ["Spin–orbit coupling is added to the collinear state by second variation. In r²SCAN the spin moments within atomic spheres are Hf −0.33, Fe 2.60, Co1 1.57, Co2 1.70 μB. The magnetic atoms are taken to be those of Fe, Co1 and Co2.", "The easiest direction is c. Spins along a cost 0.43 meV per magnetic atom more, and along b, the hardest, 0.50. The barrier between the first two is K = 4.06 MJ/m³, to within about 0.07 from the k-points and how they are summed.", "In meV per magnetic atom, the energy along a less that along c is made of +0.44 from spin–orbit coupling in second variation with smearing, −0.01 from removing the smearing and +0.00 from the dipolar fields between the atoms (without a sample's shape). Half the change in each element's spin–orbit energy is Hf +0.26, Fe +0.03, Co +0.12. That splits what two elements cause together equally between them, and would add up to the first part if second order were exact.", "Orbital moments are means over a site's atoms, projected on orthogonalised (Löwdin) atomic orbitals, in second variation, and positive where parallel to the atom's spin.", "The dipolar part is summed over the spin density of the run without spin–orbit coupling. It leaves out each atom's field on itself, taking an atom to be all the points that lie nearest to it.", "In its projected form, r²SCAN sees the spin density only along the direction that is being tested, so a tilt of the spins away from that direction has no exchange field. Symmetry lets the spins cant when they lie along some of these directions. The projected form leaves out the energy of that canting, which can exceed the whole anisotropy, and reverse its sign.", "The finest k-mesh has 2,592 points. The directions' energies are summed on it by tetrahedra, which have no smearing but converge more slowly with the k-mesh. The density, the spin and orbital moments and the elements' shares have a Gaussian smearing of 0.1 eV. The PAW data and the cutoff, of 561 eV, are the defaults of the DFT code.", "The remaining notes are on the crystal's structure and ground state.", "The crystal's relaxation began in space group C2/m with 9 atoms in the primitive cell, and ended within 0.03 Å of the higher symmetry of space group Fmmm."]}, "run_times": {"this_property": ["r²SCAN single point (9 atoms, 324 k-points, spin-polarised): 49 s on 4 vCPUs (Intel Xeon).", "NumPy and SciPy, dipolar sum over the spin density: 8 s on 4 vCPUs (Intel Xeon).", "r²SCAN single point with force-theorem magnetic anisotropy, continued from the converged state (9 atoms, 324 k-points, 2,592-point k-mesh for the non-self-consistent bands, spin-polarised): 12 min on 4 vCPUs (Intel Xeon).", "Together these used 52 vCPU-minutes."]}}